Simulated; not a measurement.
{"property": "binding of a point defect to a dislocation", "host": "AlSb", "host_structure": "zinc-blende", "dislocation": "30° Shockley partial", "burgers_vector": "1/6⟨112⟩, 2.52 Å long", "line": "⟨110⟩", "glide_plane": "{111}", "core": "Sb core", "form": "glide set, with its core atoms paired along the line", "defect": "Ge in place of Al", "series": ["Substitutes for Al, and its vacancy, at the 30° Shockley partial (Sb core) in AlSb, by defect", "Ge in place of Al at the dislocations of AlSb, by dislocation"], "definition": "The defect's energy in the perfect crystal less that at its best place found at the core, each over the same cell without it, so that a positive value means attraction. The defect is defined by the atoms added and removed, and may take any shape. The main value has the Fermi level at the middle of each method's own gap, and on each side the charge that HSE06 makes stable there, among those found. The cores' own bands keep their filling.", "cell": "A periodic cell of 576 atoms, 17.5 Å long along the line, has two straight dislocations of opposite sign, joined by a ribbon of intrinsic stacking fault. Each lies 21 Å from the nearest other, and the cell was strained to cancel its mean stress, except along the line. The two cores are chemically unlike, and can carry opposite charges, which shifts each one's electrostatic potential. One dislocation takes the defect.", "method": "Plane-wave PAW DFT in our DFT code, at 0 K, with no vibrations or spin–orbit coupling. Every run has a cutoff of 330 eV (the middle of its fade, and below the program's default for many elements), with our DFT code's larger frozen core for Sb, and Gaussian smearing of 0.01 eV. r²SCAN relaxed the structures, at its own lattice. The values in HSE06 and a dielectric-dependent r²SCAN hybrid (9.7% exact exchange, which is 1/ε∞ in r²SCAN) are single points on those. Each supercell's energy follows our DFT code's search for lower electronic states, magnetic ones included. The reference is a perfect supercell of 576 atoms with the same length along the line. Forces are under 0.02 eV/Å, at the k-point (¼, ¼, ¼). Charged cells have Kumagai and Oba's correction, with r²SCAN's static permittivity (a mean of 11.6), and the two cells are aligned by the potential at the atoms farthest from the cores. A charge counts only where our own test finds its carriers bound to the defect, and not spread through the cell or along a core. A carrier that only a hybrid's own relaxation would trap is missed.", "search": "At the core the learned potential PET-MAD made 68 relaxations, from unlike sites and from random leaps. At each charge of the main search another learned potential relaxed 48 starts. DFT relaxed 32 structures: the lowest of those and some sites picked for their strain or bonding, and at other charges its own lowest and some with a bond opened. The perfect crystal was searched likewise, with 8 in DFT.", "known_errors": "This kind of calculation missed its small check against measurements. In Si, r²SCAN binds neutral O 44% and neutral B 90% more strongly than measured, and neutral Au 53% more weakly, though measurements average over sites. A weaker check of sites, mostly against images of nitride alloys, passed with 9 of 10: in eight cases in GaN, AlN and diamond (four from one experiment) r²SCAN puts the solute on the observed side of the core, as its size alone would, and in GaN it picks the dislocation that gathers more Al, but not the one that gathers more Mg. Binding energies in other hosts, and the charge levels, are unchecked. In 15 repeats, a cell with 1.8 times the atoms changed r²SCAN's binding by 0.025 eV (3%) on average, and by up to 0.08 eV (20%) for a charged dopant in GaAs. In 5, a longer line changed it by 0.016 eV (1%) on average. In 29 random cases, two searches from different seeds, one twice as wide and neither with exchanges of atoms, gave main values within 0.05 eV in 25. For a vacancy and an interstitial in SiC they differed by 0.6 and 0.7 eV (19 and 66%). In 6 cases the energy at some charge differed by over 0.1 eV, so the other charges and the levels are less sure. On 67 bindings in 14 semiconductors, r²SCAN in VASP differed by 0.024 eV (2%) on average, and at most by 0.18 eV (43%), for Cu in InP. That leaves out five in which VASP ended in another spin state, and those in which it gave no value. In 58 tests of r²SCAN, PBEsol and RPBE on small cells, these settings gave forces within 0.5% of those at 600 eV with the default cores.", "doubts": ["A charged defect's binding here includes the electrostatic potential of a charged line, which depends on the distance to the other core, and in a real crystal on its screening.", "Some of these results are doubtful; see the notes after them."], "charge": {"at_the_core": -1, "in_the_perfect_crystal": 1}, "binding_energy_eV": {"r²SCAN": 0.41, "HSE06": 0.24, "dielectric-dependent r²SCAN hybrid": 0.36}, "agreement": "All find attraction. They span 0.17 eV, or 50% of their mean size.", "by_charge": {"+1": {"r²SCAN at the core": "4 Sb at 2.63–2.68 Å, 0.0 μB", "r²SCAN in the perfect crystal": "4 Sb at 2.68 Å, 0.0 μB", "binding_eV": {"r²SCAN": 0.02, "HSE06": 0.02}}, "0": {"r²SCAN at the core": "4 Sb at 2.64–2.68 Å, 1.0 μB", "r²SCAN in the perfect crystal": "4 Sb at 2.74 Å, 1.0 μB", "binding_eV": {"r²SCAN": 0.19}}, "−1": {"r²SCAN at the core": "4 Sb at 2.61–2.69 Å, 0.0 μB", "r²SCAN in the perfect crystal": "4 Sb at 2.79–2.80 Å, 0.0 μB", "binding_eV": {"r²SCAN": 1.13, "HSE06": 1.13}}, "−2": {"r²SCAN at the core": "4 Sb at 2.76–2.80 Å, 1.0 μB, but not stable while the clean core is neutral, so the core itself may hold these carriers", "r²SCAN in the perfect crystal": "not calculated"}, "−3": {"r²SCAN at the core": "5 Sb at 2.76–3.34 Å, 0.0 μB, but not stable while the clean core is neutral, so the core itself may hold these carriers", "r²SCAN in the perfect crystal": "leaves electrons in a band"}}, "charge_levels": {"about": "Transitions between the charges that count, in eV above the perfect crystal's valence edge, so with no shallow, hydrogen-like ones. HSE06 has only the charges that r²SCAN makes stable in or near its gap, at the core or in the crystal. The core's are given only within the window in which the clean core stays neutral, as judged by the clean array's bands and by opening a bond to trap two carriers.", "r²SCAN": {"crystal's_gap": 1.52, "in_the_perfect_crystal": {"+1/0": 0.94, "0/−1": 1.29}, "window": [0.14, 0.78], "at_the_core": {"+1/−1": 0.56}, "binding_eV_with_the_Fermi_level_at_the_window's_ends": [0.02, 0.45]}, "HSE06": {"crystal's_gap": 1.79, "in_the_perfect_crystal": {"+1/0": 1.18, "0/−1": 1.5}, "window": [0.14, 1.01], "at_the_core": {"+1/−1": 0.79}, "binding_eV_with_the_Fermi_level_at_the_window's_ends": [0.02, 0.47]}}, "by_place": {"about": "r²SCAN's binding at each unlike place that it relaxed, with the charge +1 there and in the perfect crystal. It leaves out 1 where the defect didn't hold that charge or the other dislocation changed, which may be lower.", "columns": ["x from the core's middle (Å)", "y", "the clean site's volume (% over the crystal's)", "nearest atoms", "binding (eV)"], "rows": [[1.2, -7.3, -2.6, "4 Sb at 2.63–2.68 Å", 0.02], [-9.6, 10.8, 0.1, "4 Sb at 2.68–2.69 Å", 0.02, "between the dislocations"], [6.0, 0.0, -1.4, "4 Sb at 2.63–2.69 Å", -0.02], [-0.2, -3.7, -0.3, "4 Sb at 2.64–2.72 Å", -0.07], [-2.5, 0.0, -0.3, "4 Sb at 2.64–2.72 Å", -0.1], [2.3, 0.0, -0.9, "4 Sb at 2.65–2.72 Å", -0.1], [2.1, 0.0, 7.0, "4 Sb at 2.70–2.74 Å", -0.25]]}, "structures_in_r²SCAN": {"about": "Of the main states. Atoms are given in Å from the guest, with z along the line, and at the core y normal to {111}. The crystal's nearest neighbours are 2.68 Å apart. A Löwdin charge depends on its basis, and suits only a comparison of the two places.", "clean_core": {"period_ang": 8.74, "in_8.74_ang_of_line": {"rings_of_3_4_5_or_7_atoms": {"5": 3}, "atoms_without_their_four_usual_neighbours": {"Sb bonded to 3 Al and 1 Sb": 2}}, "shortest_and_longest_bonds_ang": {"Al–Sb": [2.63, 2.77], "Sb–Sb": [2.93, 2.93]}, "least_and_greatest_bond_angle_deg": [92, 124]}, "at_the_core": {"ang_from_the_core's_middle": 3.6, "side": "the extra half-plane's (compressed)", "clean_site's_Voronoi_volume_percent_over_the_crystal's": 0.1, "clean_site's_neighbours": {"Sb": 4}, "electron's_potential_energy_at_the_clean_site_over_the_far_atoms'_eV": -0.1, "nearest_atoms": "4 Sb at 2.61–2.69 Å", "ang_off_its_site": 0.13, "host_atoms_that_moved_over_0.3_bonds": 1, "Lowdin_charge_e": -0.04, "moment_added_to_the_cell_muB": 0.0, "charge_correction_eV": 0.06, "atoms": ["Ge 0.00 0.00 0.00", "Sb -0.11 2.51 -0.71", "Sb -2.49 -0.91 0.25", "Sb 1.20 -0.86 2.24", "Sb 1.22 -0.92 -2.22", "Al -3.70 0.07 -1.91", "Al 3.71 0.04 2.00", "Al 2.28 3.54 -0.37", "Al -2.21 3.57 0.52", "Al 1.23 -3.56 2.20", "Al -2.50 -3.59 0.18", "Al 1.25 -3.59 -2.18", "Al 3.71 0.05 -2.37", "Al -0.04 0.07 -4.41", "Al -3.68 0.03 2.51", "Al -0.04 -0.08 4.54", "Sb 3.48 2.70 1.90"]}, "in_the_perfect_crystal": {"nearest_atoms": "4 Sb at 2.68 Å", "ang_off_its_site": 0.0, "host_atoms_that_moved_over_0.3_bonds": 0, "Lowdin_charge_e": -0.04, "moment_added_to_the_cell_muB": 0.0, "charge_correction_eV": 0.06, "atoms": ["Ge 0.00 0.00 0.00", "Sb -2.53 -0.89 0.00", "Sb 0.00 2.68 0.00", "Sb 1.26 -0.89 2.19", "Sb 1.26 -0.89 -2.19", "Al -1.28 3.56 -2.21", "Al -1.28 3.56 2.21", "Al 3.81 0.02 2.17", "Al 3.81 0.02 -2.17", "Al -3.78 0.02 -2.21", "Al 1.25 -3.60 2.17", "Al -3.78 0.02 2.21", "Al -2.50 -3.60 0.00", "Al 1.25 -3.60 -2.17", "Al 2.56 3.56 0.00", "Al -0.03 0.02 4.38", "Al -0.03 0.02 -4.38"]}}, "notes_on_the_results": {"doubts": ["Atoms over two bonds from the defect moved by up to 1.6 Å, so the core has shifted or been rebuilt, and the value holds for one defect in each 17 Å of line."]}, "run_times": ["r²SCAN relaxation of the host alone in the dipole's cell, with a search for lower electronic states, in our DFT code (576 atoms): 37 s on one H100.", "a search of a defect's sites and shapes, with the learned potential PET-MAD, 2 runs (576 atoms): 191 to 224 s each on 16 vCPUs (AMD EPYC).", "r²SCAN relaxation of the defect in the dipole's cell, with a search for lower electronic states, in our DFT code, 32 runs (576 atoms): 35 to 117 s each on one H100.", "relaxations with a learned potential, and not DFT, 9 runs (576 atoms): 3 to 17 s each on one shared H100.", "r²SCAN relaxation of the host after the guest has left, in the dipole's cell, with a search for lower electronic states, in our DFT code, 6 runs (576 atoms): 35 to 56 s each on one H100.", "HSE06 single point of the defect in the dipole's cell, with a search for lower electronic states, in our DFT code, 3 runs (576 atoms): 67 to 68 s each on one H100.", "HSE06 single point of the host alone in the dipole's cell, with a search for lower electronic states, in our DFT code (576 atoms): 66 s on one H100.", "r²SCAN relaxation of carriers that the clean core traps, in the dipole's cell, with a search for lower electronic states, in our DFT code, 2 runs (576 atoms): 40 to 42 s each on one H100.", "HSE06 single point of carriers that the clean core traps, in the dipole's cell, with a search for lower electronic states, in our DFT code (576 atoms): 70 s on one H100.", "dielectric-dependent r²SCAN hybrid single point of the defect in the dipole's cell, with a search for lower electronic states, in our DFT code (576 atoms): 98 s on one H100.", "dielectric-dependent r²SCAN hybrid single point of the host alone in the dipole's cell, with a search for lower electronic states, in our DFT code (576 atoms): 89 s on one H100.", "r²SCAN relaxation of the host alone in the perfect supercell, with a search for lower electronic states, in our DFT code (576 atoms): 31 s on one H100.", "r²SCAN relaxation of the defect in the perfect supercell, with a search for lower electronic states, in our DFT code, 8 runs (576 atoms): 34 to 81 s each on one H100.", "HSE06 single point of the defect in the perfect supercell, with a search for lower electronic states, in our DFT code, 3 runs (576 atoms): 64 to 72 s each on one H100.", "HSE06 single point of the host alone in the perfect supercell, with a search for lower electronic states, in our DFT code (576 atoms): 67 s on one H100.", "dielectric-dependent r²SCAN hybrid single point of the defect in the perfect supercell, with a search for lower electronic states, in our DFT code (576 atoms): 93 s on one H100.", "dielectric-dependent r²SCAN hybrid single point of the host alone in the perfect supercell, with a search for lower electronic states, in our DFT code (576 atoms): 93 s on one H100."]}